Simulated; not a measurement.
{"formula": "Pd3Ag", "space_group": "Pmm2", "property": "relaxed structure and formation energy", "method": {"name": "r²SCAN", "program": "dft", "known_error": "On alloys and other crystals with few anions or none in our tests, it missed measured formation enthalpies by 0.05 eV per atom and volumes by 1.5% on average. Its competing phases and elements may have used any of our builds. Put on one zero, their energies agreed within 0.13 meV per atom in nine of ten, but about one magnetic run in fifty ended in another state."}, "notes": ["A learned potential took the relaxation's first steps, and DFT finished it. No distortion of lower symmetry was looked for, except any that an order of spins or orbitals brings, so the crystal may be unstable against one.", "The hull is built from a list of measured and predicted phases of these elements, in the same method. Most of those were relaxed by a learned potential and then loosely by DFT, which in a few left the potential's cell as it was.", "In our tests the cohesive energies of 22 transition metals missed by 0.4 eV per atom on average, and a compound carries its elements' errors in proportion.", "The states at the Fermi level are averaged over about 0.1 eV.", "A label such as Pd1 counts that element's sites, in the structure's order.", "The formation energy is relative to fcc Pd (ferromagnetic in r²SCAN, unlike the real metal; the moments lower that metal by about 10 meV per Pd atom) and fcc Ag."], "caution": "Some of these results are doubtful; see the notes after them.", "values": {"formation_energy_eV_per_atom": -0.006, "energy_above_hull_meV_per_atom": 32, "cohesive_energy_eV_per_atom": 3.8, "band_gap_eV": 0.0, "states_at_fermi_level_per_eV_per_atom": 1.23, "unenhanced_sommerfeld_coefficient_mJ_per_K2_per_mol_of_atoms": 2.91, "density_g_per_cm3": 11.44, "volume_Å3_per_atom": 15.5, "magnetic_order": "ferromagnetic", "kind_of_order_is_decided_in_this_method": false, "net_moment_μB_per_formula_unit": 0.24, "dimensions_of_bonding": 3, "is_polar": true, "nearest_neighbours_Å": {"Ag–Ag": 2.75, "Pd–Pd": 2.75}, "neighbours": {"Pd1": "8 Pd at 2.75 to 2.82 Å and 4 Ag at 2.83 Å [anticuboctahedron]", "Pd2": "8 Pd (2 at 2.75, 2 at 2.80 and 4 at 2.82 Å) and 4 Ag (2 at 2.79 and 2 at 2.80 Å) [anticuboctahedron]", "Pd3": "10 Pd (2 at 2.75, 2 at 2.76 and 6 at 2.82 Å) and 2 Ag at 2.82 Å [anticuboctahedron]", "Ag": "2 Ag at 2.75 Å and 10 Pd at 2.79 to 2.83 Å [anticuboctahedron]"}, "lowest_mixture_of_other_formulas": [{"formula": "PdAg", "space_group": "R-3m", "share_of_atoms": 0.5, "formation_energy_eV_per_atom": -0.076, "structure_is_from": "the Materials Project"}, {"formula": "Pd", "share_of_atoms": 0.5}], "energy_above_that_mixture_meV_per_atom": 32}, "structure": {"cell": {"a": 2.755, "b": 4.634, "c": 4.857}, "sites": [["Pd", "1a", 0, 0, 0], ["Pd", "1b", 0, 0.5, 0.3246], ["Pd", "1c", 0.5, 0, 0.4934], ["Ag", "1d", 0.5, 0.5, 0.8233]], "relaxed_in": "r²SCAN", "before_relaxation": {"source": "a calculated one from the Alexandria database", "space_group": "Pmm2", "cell": {"a": 2.79, "b": 4.671, "c": 4.911}, "sites": [["Pd", "1a", 0, 0, 0], ["Pd", "1b", 0, 0.5, 0.3254], ["Pd", "1c", 0.5, 0, 0.4927], ["Ag", "1d", 0.5, 0.5, 0.8243]]}}, "notes_on_the_results": {"notes": ["Another structure of this formula, one built by analogy with a form of Pd₃Au, in space group Pm-3m, lies 22 meV per atom below the crystal. That structure has a formation energy of −0.028 eV per atom and 15.5 Å³ per atom, and is listed with 4 atoms in its primitive cell. On its own mesh of k-points, that structure's gap is zero in r²SCAN.", "The magnetic order is undecided, since the lowest states are too close to rank with confidence. DFT often gives a metal weak moments that the real one lacks, so this one's may not be real."]}, "run_times": {"relaxation_and_ground_state": ["The learned potential PET-MAD, first guess at the structure, which DFT may not use (4 atoms): 14 s on 4 vCPUs (Intel Xeon).", "r²SCAN single point, 21 runs: from 11 s (4 atoms, 144 k-points, spin-polarised) to 2.6 min (8 atoms, 264 k-points, spin-polarised, light settings) on 4 vCPUs (Intel Xeon), summing to 24 min.", "r²SCAN single point, 2 runs (8 atoms, 256 k-points, spin-polarised, light settings): 26 to 27 s each on 16 vCPUs (Intel Xeon).", "r²SCAN relaxation, 4 runs (4 atoms): from 10 s (600 k-points, spin-polarised, 5 steps) to 1.8 min (3,360 k-points, spin-polarised, 6 steps) on 16 vCPUs (Intel Xeon), summing to 3.8 min.", "r²SCAN single point with band energies (4 atoms, 3,360 k-points, bands at 545 k-points, spin-polarised): 50 s on 16 vCPUs (Intel Xeon).", "Together these used 3.1 vCPU-hours."]}}